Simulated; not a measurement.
{"formula": "C", "space_group": "Fd-3m", "property": "the elastic constants, and the bulk, shear and Young's moduli", "method": {"name": "small strains, starting from the crystal as relaxed in optB88-vdW", "program": "VASP 6.6.1", "run_in": "optB88-vdW", "as_run": ["VASP strained the relaxed crystal, in optB88-vdW."], "in_general": "The cell is strained slightly along each independent direction, its atoms are relaxed, and the elastic constants are read from the stresses, in the ground state's own method and magnetic order. The moduli are Hill's means for a dense polycrystal at 0 K. They say how a perfect crystal gives at first, and nothing of when it yields or breaks. Our DFT code, VASP or ABINIT gives the forces and stresses, and our own scripts fit the constants to them. Outside our DFT code they also relax the atoms, and they correct VASP's stress for its cutoff."}, "notes": ["VASP strained the relaxed crystal, in optB88-vdW."], "values": {"bulk_modulus_in_GPa": 431, "shear_modulus_in_GPa": 516, "Young's_modulus_in_GPa": 1107}, "structure": {"origin_choice": 2, "cell": {"a": 3.573}, "sites": [["C", "8a", 0.125, 0.125, 0.125]], "relaxed_in": "optB88-vdW", "starting_structure": "a measured one from the Crystallography Open Database"}, "notes_on_the_results": {"notes": ["Elastic constants in GPa (atoms relaxed under strains of about 1%): C₁₁ = 1050, C₁₂ = 121, C₄₄ = 554.", "A polycrystal, by Hill's mean: bulk modulus 431 GPa, shear modulus 516 GPa, Young's modulus 1107 GPa, Poisson's ratio 0.07."]}, "run_times": {"this_calculation": ["The learned potential PET-OMat, finite-difference Hessian to precondition DFT's relaxation, 2 runs (2 atoms): 9 to 10 s each on 4 vCPUs (AMD EPYC).", "VASP, optB88-vdW relaxation in a fixed cell for the elastic constants, 2 runs (2 atoms, 12×12×12 k-mesh, 2 steps): 15 s each on 16 vCPUs (AMD EPYC).", "Together these used 9.3 vCPU-minutes."]}}